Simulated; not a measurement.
{"formula": "MoCo2B4", "space_group": "Immm", "property": "surface energy and work function", "of": {"face": "(1 1 2)", "termination": "B, with CoB at 0.11 Å beneath it as cut"}, "method": {"name": "r²SCAN on a slab", "program": "dft", "known_error": "In our r²SCAN tests, work functions were 0.2 eV too low on average and up to 0.7 (37 faces of 16 crystals), and five elements' mean surface energies within 21% of measurement; compounds' are untested."}, "notes": ["The slab has no spin, so any moment that Co would take up at the face is left out.", "The surface stress is rough: in our test on one face of a metal, it went from 0.8 to 1.9 N/m with the mesh and the thickness.", "The slab is bare and stoichiometric. A learned potential (PET-OMat) chose its cut and starting positions, from which r²SCAN relaxed it. A reconstruction may have been missed, and no other thickness was tried.", "The remaining notes are on the crystal's structure and ground state.", "r²SCAN puts the magnetic metals Cr, Fe and Co too low in energy beside many of their compounds, so one that has been made can seem unstable, most of all where that element is among its competing phases."], "structure": {"cell": {"a": 3.013, "b": 3.045, "c": 12.366}, "sites": [["Mo", "2a", 0, 0, 0], ["Co", "4j", 0.5, 0, 0.1855], ["B", "4i", 0, 0, 0.425], ["B", "4j", 0.5, 0, 0.3477]], "relaxed_in": "r²SCAN", "starting_structure": "a calculated one from the Materials Project", "slab": {"atoms": 42, "thickness_A": 12.1, "surface_cell": {"a": 4.28, "b": 6.54, "gamma": 90.2}}}, "values": {"surface_energy_J_per_m2": 2.07, "work_function_eV": 5.0, "tensile_surface_stress_averaged_over_directions_N_per_m": 4.7, "outer_atoms_move_out_from_slab_middle_A": {"B": -0.12}}, "ground_state": {"method": "r²SCAN", "program": "dft", "energy_above_hull_meV_per_atom": 12, "magnetic_order": "none"}, "notes_on_the_results": {"notes": ["The cut breaks 21.4 Co–B (2.05 to 2.18 Å), 21.4 Mo–B (2.33 to 2.42 Å), 7.1 B–B (1.78 Å), 7.1 Co–Co (2.67 Å), 7.1 Mo–Co (2.74 Å) and 7.1 Mo–Mo (3.01 to 3.04 Å) bonds per nm², for the two new faces together."]}, "run_times": {"this_property": ["The learned potential PET-OMat, first guess at the structure, which DFT may not use (7 atoms): 8 s on 4 vCPUs (AMD EPYC).", "The learned potential PET-OMat, screening and relaxations of candidate slabs, 3 runs (at most 112 atoms): from 42 s (1 face) to 2.1 min (14 faces) on 16 vCPUs (Intel Xeon), summing to 3.5 min.", "r²SCAN relaxation in a fixed cell, 4 runs (cell with vacuum): from 22 s (21 atoms, 144 k-points, 7 steps) to 57 s (56 atoms, 36 k-points, 5 steps) on 16 vCPUs (AMD EPYC), summing to 2.5 min.", "r²SCAN single point, 8 runs: from 18 s (7 atoms, 3,861 k-points) to 83 s (42 atoms, 117 k-points, cell with vacuum) on 16 vCPUs (AMD EPYC), summing to 4.8 min.", "Together these used 2.9 vCPU-hours.", "These runs were for 4 cuts of its faces together."]}}